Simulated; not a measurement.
{"formula": "ZnV2O6", "space_group": "C2/m", "property": "core-level binding energy in X-ray photoemission", "of": {"line": "Zn 2p3/2"}, "method": {"name": "HSE06 without the valence electrons' spin–orbit coupling, with a core electron taken out of one atom in a supercell of 54 atoms, and the valence electrons relaxed (ΔSCF)", "program": "dft", "known_error": "In our tests without moments, this calculation in HSE06 put 15 measured lines of elements past Ti too low by 0.4 to 2.8 eV, so only differences between one element's crystals should be set against measurements."}, "notes": ["The hole leaves the supercell charged. The DFT code adds 0.46 eV for its periodic images, with the electrons' permittivity of 4.7 to 5.9 that it gives in r²SCAN.", "Counted from the valence band's top, an energy tells as much of that top as of the atom's charge, and a spectrum that is counted from the Fermi level would lie higher.", "The energies are the calculation's own, with no measured line to set their scale. In the supercell, the DFT code's search for a lower state of the electrons was off. Satellites, vibrations and surfaces are left out.", "The remaining notes are on the crystal's structure and ground state.", "A measured crystal that otherwise matches it is reported with a distortion to a lower symmetry, which the calculated one lacks.", "In our tests on thirteen oxides of pentavalent V, the gap in r²SCAN was from 13% narrower than the measured one to 30% wider, and more often wider."], "values": {"binding_energy_from_the_valence_band_top_eV": 1016.17, "counted_from": "the valence band's top"}, "structure": {"cell": {"a": 9.265, "b": 3.478, "c": 6.633, "beta": 110.35}, "sites": [["Zn", "2a", 0, 0, 0], ["V", "4i", 0.1958, 0, 0.6607], ["O", "4i", 0.0379, 0, 0.7276], ["O", "4i", 0.3059, 0, 0.4325], ["O", "4i", 0.3458, 0, 0.8888]], "relaxed_in": "r²SCAN", "starting_structure": "a measured one from the Crystallography Open Database"}, "ground_state": {"method": "r²SCAN", "program": "dft", "energy_above_hull_meV_per_atom": 4, "magnetic_order": "none"}, "notes_on_the_results": {"notes": ["The same calculation in plain r²SCAN gives 1022.20 eV. Part of that difference is the core's own, and alike in all of the element's crystals.", "The energies include +0.09 eV, by which a finer search of the k-points moves their zero in the ground state's own functional.", "The remaining notes are on the crystal's structure and ground state.", "The crystal's relaxation began in space group C2 with 9 atoms in the primitive cell, and ended within 0.03 Å of the higher symmetry of space group C2/m."]}, "run_times": {"this_property": ["HSE06 single point (9 atoms, 60 k-points): 24 s on 16 vCPUs (AMD EPYC).", "r²SCAN DFPT permittivity and Born charges with their ground state (9 atoms, 200 k-points, 800-point k-mesh for the field's response in a reduced basis): 94 s on 16 vCPUs (AMD EPYC).", "pydefect, image-charge correction: 1 s on 4 vCPUs (Intel Xeon).", "HSE06 ΔSCF core-level binding energy from a ground state and a spin-polarised core-hole run (54 atoms, 9 k-points): 7.1 min on 16 vCPUs (AMD EPYC).", "r²SCAN single point (9 atoms, 54 k-points): 4 s on 4 vCPUs (AMD EPYC).", "r²SCAN ΔSCF core-level binding energy from a ground state and a spin-polarised core-hole run (54 atoms, 9 k-points): 85 s on 16 vCPUs (Intel Xeon).", "Together these used 2.8 vCPU-hours."]}}